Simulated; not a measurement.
{"property": "core-level binding energies and their shifts (XPS)", "surface": "bare Cu(111)", "species": "HfCp(NMe2)3 ((cyclopentadienyl)tris(dimethylamido)hafnium), adsorbed whole. 3 of its N are each bonded to 1 Cu of the surface.", "structure_from": "r²SCAN+rVV10 in our DFT code relaxed it, after a search with a learned potential. It's the lowest structure found in which the adsorbate stays whole, and its reactions, which may lead lower, weren't searched for. In that functional it lies at -1.52 eV from the clean slab and the free adsorbate.", "series": ["Core levels after adsorption of compounds of Hf on bare Cu(111), changing the ligands", "Core levels after adsorption of the compounds MCp(NMe2)3 on bare Cu(111), changing the central atom M", "Core levels after adsorption of HfCp(NMe2)3 on the close-packed faces of bare metals, changing the metal", "Core levels after adsorption of HfCp(NMe2)3 on the metals, nitrides and oxides that meet in selective deposition, changing the surface"], "slab": "The slab was cut from the bulk crystal, with 4 atomic layers. The lowest 2 are held at the bulk's places. Its pattern was then repeated in a wider cell. Here its cell has 108 Cu, Hf, 11 C, 23 H and 3 N in all, on 1.48 nm², which makes 0.67 of the added species per nm².", "definition": "A binding energy is the energy that takes one electron out of that atom's core shell, with the other electrons relaxed and the nuclei held, as in the main line of an X-ray photoelectron spectrum (XPS). It counts from the Fermi level. For a shift from a gas, the clean face's work function is added. A shift is this line less the other, so that a positive one is a higher binding energy. Its initial-state part is the change in the depth of the shell's Kohn–Sham level without a hole, and its final-state part is the rest, which is negative where the hole is better screened. Satellites, multiplets and vibrations are left out.", "method": "Plane-wave PAW DFT in VASP 6.6.1, in r²SCAN, RPBE and PBEsol, all on that one structure, with a cutoff of 450 eV, real-space projectors, Gaussian smearing of 0.15 eV, a shifted 3×3 mesh, and the Coulomb kernel cut off across the vacuum. The PAW files are Cu, Hf_sv_GW, C, H and N_GW. Each energy is the difference of two self-consistent total energies, with and without the hole (ΔSCF). The hole is spherical and has no spin, and the rest of the core is frozen. The runs have no spin. The electron goes to the Fermi level. Our own classical correction, for a charge and its mirror image with the calculated dipole, takes out the repulsion of the hole's periodic images. Charges are Bader's, from critic2, and count the hole's own. They're only a rough guide to a shift, since a hole makes its atom's basin swell, and the border between two atoms of one element moves easily. So a species' gain of Bader electrons overstates what the hole draws from the slab, most of all where its atom is bonded to the surface. A bond here is a distance within about 0.4 Å of the sum of two covalent radii.", "scale": "The calculation gives only differences, so each functional is made to match one measured line of each element, which no shift depends on: Hf 4f7/2 at 14.2 eV from the Fermi level in hafnium (as given by the X-Ray Data Booklet); N 1s at 405.52 eV in NH3 gas (as given by Jana and Herbert, 2023); C 1s at 290.84 eV in CH4 gas (as given by Wang and Chong, 2025); Cu 2p3/2 at 932.7 eV from the Fermi level in copper (as given by the X-Ray Data Booklet).", "known_errors": "Our lab check was on faces of metals, clean and with atoms or small molecules. r²SCAN missed 19 measured shifts of the substrate's own top atoms by 0.07 eV on average, or 20% of their mean size (RPBE by 0.06 eV and PBEsol by 0.06 eV), and by 0.1 at most, and had the right sign in 15 of the 15 of 0.2 eV or more. It missed 34 binding energies by 0.20 eV on average, or 0.05% (RPBE by 0.26 eV and PBEsol by 0.27 eV), and by 0.7 at most. In a change of those from one species or surface to another it missed by 0.29 eV, or 23% of the changes' mean size. That met our own marks. It had no case like this one, with such a species on this sort of substrate, so these values' errors may be larger. A transition metal's own line in a compound is less sure: r²SCAN missed 6 measured shifts of Ti, Cr, Fe and Co between gases by 0.45 eV on average, or 18% (HSE06 by 0.30 eV). The scale of Hf is set in a metallic crystal, and carries over to other materials less well. On such scales r²SCAN's binding energies of gases were off from measurements by -0.1 to +0.1 eV for Sn, -1.2 to -0.3 eV for Ti, -1.1 to -0.3 eV for Cr, +0.3 to +0.4 eV for Fe and +0.2 to +0.9 eV for Co (at most 0.3%), and no other element was tested. A distance between such a line and another element's has that error too, and shifts between like compounds should be surer. On the molecules by which we chose the PAW files, r²SCAN's shifts differed on average from those of all-electron PySCF, whose whole core relaxes, by 0.04 eV for Hf (2%; 3 molecules; 0.25 eV in the final-state part alone), 0.04 eV for N (1%; 8 molecules; 0.02 eV in the final-state part alone), 0.05 eV for C (1%; 10 molecules; 0.03 eV in the final-state part alone) and 0.09 eV for Cu (16%; 3 molecules; 0.10 eV in the final-state part alone). In tests on Al, Cu or Ru, a line moved by 0.02 eV on average and 0.07 at most with the holes twice as far apart, at the same coverage (6 holes, in PBEsol); by 0.01 eV on average and 0.02 at most with a finer k-mesh (6 holes, in PBEsol); by 0.04 eV on average and 0.14 at most with a cutoff of 600 eV and exact projectors (6 holes, in r²SCAN). At the top of a tall species the holes' distance moved one by 0.11 eV. No thicker slab of a metal was tested. No shift of a surface species from a free molecule was checked against measurements, and such a one also has the error of the face's vacuum level. The lines are for this coverage, and include the field of the species in the other cells. In three PBEsol tests outside metals, a quarter of the coverage moved a line by 0.14 to 0.37 eV, or 14 to 27% of the species' change to the vacuum level. A line also depends on its structure: bonds 0.02 Å shorter moved one molecule's Hf 4f by 0.22 eV.", "substrate": {"about": "Its own lines are of a hole in a supercell of 64 atoms of the bulk crystal, at the slab's calculated lattice. The scales' crystals have lattices of their own, so even a pure metal's line can differ a little from the one that sets its scale.", "binding_energy_eV": {"Cu 2p3/2": {"r²SCAN": 932.8, "RPBE": 932.81, "PBEsol": 932.81}}, "clean_face's_work_function_eV": {"r²SCAN": 4.85, "RPBE": 4.61, "PBEsol": 4.92}, "work_function_with_the_species_in_r²SCAN_eV": 3.33}, "lines": [{"line": "Hf 4f7/2", "atom": "Hf1", "which_is": "Hf in HfCp(NMe2)3, bonded to 3 N and 5 C", "atoms_like_it_with_itself": 1, "bond_lengths_ang": {"N": [2.12, 2.12, 2.13], "C": [2.55, 2.56, 2.56, 2.57, 2.58]}, "height_over_the_clean_face's_outermost_heavy_atom_ang": 3.0, "binding_energy_eV": {"r²SCAN": 16.2, "RPBE": 16.05, "PBEsol": 15.89}, "shifts": [{"from": "free HfCp(NMe2)3's Hf bonded to 3 N and 5 C", "eV": {"r²SCAN": 0.61, "RPBE": 0.43, "PBEsol": 0.64}, "initial-state_part_in_r²SCAN_eV": 2.71, "final-state_part_in_r²SCAN_eV": -2.1}], "in_r²SCAN": {"bader_charge_without_and_with_the_hole_e": [2.24, 2.02], "species'_gain_of_bader_electrons_with_the_hole": 0.85, "correction_for_the_hole's_images_already_included_eV": -0.01}}, {"line": "N 1s", "atom": "N2", "which_is": "N in HfCp(NMe2)3, bonded to 2 C and Hf, and to Cu of the surface", "atoms_like_it_with_itself": 3, "bond_lengths_ang": {"C": [1.46, 1.47], "Hf": [2.13], "surface Cu": [2.2]}, "height_over_the_clean_face's_outermost_heavy_atom_ang": 2.5, "binding_energy_eV": {"r²SCAN": 398.55, "RPBE": 398.58, "PBEsol": 398.68}, "shifts": [{"from": "free HfCp(NMe2)3's N bonded to 2 C and Hf (the mean of 3 such atoms, at 402.88 eV in r²SCAN, which lie from 402.71 to 402.98)", "eV": {"r²SCAN": 0.52, "RPBE": 0.36, "PBEsol": 0.52}, "initial-state_part_in_r²SCAN_eV": 2.71, "final-state_part_in_r²SCAN_eV": -2.19}], "in_r²SCAN": {"bader_charge_without_and_with_the_hole_e": [-1.25, -1.2], "species'_gain_of_bader_electrons_with_the_hole": 0.54, "correction_for_the_hole's_images_already_included_eV": -0.02}}, {"line": "C 1s", "atom": "C3", "which_is": "C in HfCp(NMe2)3, bonded to 3 H and N", "atoms_like_it_with_itself": 6, "bond_lengths_ang": {"H": [1.09, 1.1, 1.1], "N": [1.46]}, "height_over_the_clean_face's_outermost_heavy_atom_ang": 2.9, "binding_energy_eV": {"r²SCAN": 285.63, "RPBE": 285.59, "PBEsol": 285.51}, "shifts": [{"from": "free HfCp(NMe2)3's C bonded to 3 H and N", "eV": {"r²SCAN": -0.27, "RPBE": -0.47, "PBEsol": -0.3}, "initial-state_part_in_r²SCAN_eV": 1.86, "final-state_part_in_r²SCAN_eV": -2.13}], "in_r²SCAN": {"bader_charge_without_and_with_the_hole_e": [0.28, -0.79], "species'_gain_of_bader_electrons_with_the_hole": 0.48, "correction_for_the_hole's_images_already_included_eV": -0.02}}, {"line": "C 1s", "atom": "C4", "which_is": "C in HfCp(NMe2)3, bonded to H, 2 C and Hf", "atoms_like_it_with_itself": 5, "bond_lengths_ang": {"H": [1.08], "C": [1.41, 1.42], "Hf": [2.55]}, "height_over_the_clean_face's_outermost_heavy_atom_ang": 5.3, "doubt": "The hole draws much of an electron from the slab, although it lies over 4 Å above the surface. That state may be weak in a spectrum, whose main line would then lie higher.", "binding_energy_eV": {"r²SCAN": 285.37, "RPBE": 285.3, "PBEsol": 285.33}, "shifts": [{"from": "free HfCp(NMe2)3's C bonded to H, 2 C and Hf", "eV": {"r²SCAN": 0.29, "RPBE": 0.08, "PBEsol": 0.27}, "initial-state_part_in_r²SCAN_eV": 1.81, "final-state_part_in_r²SCAN_eV": -1.52}], "in_r²SCAN": {"bader_charge_without_and_with_the_hole_e": [-0.19, -1.28], "species'_gain_of_bader_electrons_with_the_hole": 0.72, "range_of_the_like_atoms'_initial-state_shifts_from_this_one_eV": [-0.07, 0.02], "correction_for_the_hole's_images_already_included_eV": -0.07}}, {"line": "Cu 2p3/2", "atom": "Cu5", "which_is": "surface Cu bonded to 9 Cu, and to N of the species", "atoms_like_it_with_itself": 3, "bond_lengths_ang": {"Cu": "2.55 to 2.74", "species N": [2.22]}, "height_over_the_clean_face's_outermost_heavy_atom_ang": 0.3, "binding_energy_eV": {"r²SCAN": 932.58, "RPBE": 932.58, "PBEsol": 932.57}, "shifts": [{"from": "the substrate's own line", "eV": {"r²SCAN": -0.22, "RPBE": -0.23, "PBEsol": -0.24}, "initial-state_part_in_r²SCAN_eV": -0.19, "final-state_part_in_r²SCAN_eV": -0.03}], "in_r²SCAN": {"bader_charge_without_and_with_the_hole_e": [0.07, 0.57], "correction_for_the_hole's_images_already_included_eV": 0.0}}], "agreement_of_the_functionals": {"shifts_whose_sign_they_agree_on": 4, "shifts_whose_sign_they_disagree_on": 0, "other_shifts_within_0.1_eV_of_zero_in_one_or_more": 1, "their_mean_span": "0.16 eV, or 42% of the shifts' mean size"}, "clean_face's_top_atoms'_binding_energies_in_r²SCAN_eV": ["Cu bonded to 9 Cu, 0.0 Å deep: 932.48", "Cu bonded to 12 Cu, 2.0 Å deep: 932.77"], "structure": {"about": "In Å, with z along the outward normal. The atoms with lines are numbered, and the rest of the species and the slab's nearest atoms follow.", "cell_ang": [[13.081, 0.0, 0.0], [-6.541, 11.329, 0.0], [0.0, 0.0, 22.0]], "atoms": ["Hf1 0.00 0.00 0.00", "N2 1.02 1.78 -0.58", "C3 -2.86 1.17 -0.17", "C4 -0.96 -0.53 2.30", "Cu5 0.75 -1.29 -2.70", "C -0.78 0.88 2.28", "C 0.31 -1.13 2.27", "C 1.28 -0.10 2.22", "C 0.60 1.13 2.24", "H -1.56 1.62 2.31", "H -1.90 -1.05 2.37", "H 0.51 -2.19 2.31", "H 2.35 -0.24 2.19", "H 1.06 2.10 2.25", "C 0.34 -3.09 -0.29", "N 0.98 -1.80 -0.55", "C 2.39 -1.94 -0.18", "H 0.82 -3.89 -0.89", "H 0.45 -3.39 0.76", "H -0.71 -3.09 -0.56", "H 2.95 -1.02 -0.35", "H 2.49 -2.24 0.87", "H 2.87 -2.73 -0.79", "C 0.41 3.07 -0.27", "C 2.45 1.88 -0.25", "H -0.65 3.09 -0.54", "H 0.51 3.34 0.79", "H 0.90 3.87 -0.85", "H 2.60 2.12 0.81", "H 2.98 0.96 -0.49", "H 2.92 2.68 -0.83", "N -2.05 -0.01 -0.51", "C -2.88 -1.18 -0.22", "H -3.19 1.12 0.87", "H -2.32 2.10 -0.34", "H -3.77 1.20 -0.80", "H -2.36 -2.12 -0.42", "H -3.78 -1.18 -0.86", "H -3.23 -1.17 0.82", "Cu 0.75 1.30 -2.70", "Cu 0.73 -3.81 -3.11", "Cu -1.50 0.00 -2.69", "Cu -3.67 -1.27 -3.10", "Cu -5.81 -7.51 -3.11", "Cu -3.61 -8.78 -3.11", "Cu 2.87 -10.05 -3.10", "Cu 2.93 -2.54 -3.10", "Cu 2.92 0.00 -3.09", "Cu 0.00 0.01 -4.78", "Cu -1.47 -2.53 -3.09", "Cu 5.07 -8.80 -3.09", "Cu 2.14 -1.25 -5.05", "Cu 0.01 -2.48 -5.05", "Cu -3.63 -6.28 -3.05", "Cu 2.91 -5.04 -3.05", "Cu -5.83 0.00 -3.05", "Cu 0.72 -6.30 -3.05", "Cu -1.46 -5.04 -3.06", "Cu -5.83 -2.52 -3.05", "Cu 5.08 -6.28 -3.06", "Cu -5.82 -5.02 -3.05", "Cu -1.45 -7.54 -3.05", "Cu 0.71 -8.80 -3.05"]}, "run_times": ["the ground state of a slab in VASP, in PBEsol and then RPBE and then r²SCAN (146 atoms): 9,096 s on 16 vCPUs (AMD EPYC).", "a core hole of a slab in VASP, in PBEsol and then RPBE and then r²SCAN, 5 runs (146 atoms): 6,298 to 10,016 s each on 16 vCPUs (AMD EPYC, Intel Xeon)."]}